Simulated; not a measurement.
{"formula": "Hf2Ti3C4", "space_group": "C2/m", "property": "electric field gradients and quadrupole couplings", "method": {"name": "r²SCAN", "program": "dft", "known_error": "In our tests on 74 crystals, 83 quadrupole couplings of various elements lay typically 10% from the measured ones, and within 25% four times in five, though small ones can be far off."}, "notes": ["The gradients are for atoms at rest. Vzz is the tensor's principal value of largest size. A coupling is the size of eQVzz/h, for the isotope's tabulated quadrupole moment Q (Stone, IAEA, INDC(NDS)-0833, 2021). A site's number counts its element's sites in the structure's order.", "Spin–orbit coupling is left out, which can move the gradients at and beside Hf. In our tests it moved some heavy elements' by next to nothing, and Bi's in Bi₂Se₃ by over half."], "caution": "Some of these results are doubtful; see the notes after them.", "structure": {"cell": {"a": 10.311, "b": 3.152, "c": 7.702, "beta": 118.15}, "sites": [["Hf", "4i", 0.3988, 0, 0.6108], ["Ti", "2a", 0, 0, 0], ["Ti", "4i", 0.2109, 0, 0.8214], ["C", "4i", 0.2008, 0, 0.2955], ["C", "4i", 0.3953, 0, 0.096]], "relaxed_in": "r²SCAN", "starting_structure": "a calculated one from the Alexandria database"}, "values": {"sites": {"Hf": {"Vzz_1e21_V_per_m2": -19.9, "asymmetry": 0.55, "isotope": "177Hf", "quadrupole_coupling_size_MHz": 1622, "highest_NQR_line_MHz": 336}, "Ti1": {"Vzz_1e21_V_per_m2": 0.49, "asymmetry": 0.49, "Vzz_axis": "at 46° to its shortest bond (to C)", "isotope": "49Ti", "quadrupole_coupling_size_MHz": 2.9, "highest_NQR_line_MHz": 0.607}, "Ti2": {"Vzz_1e21_V_per_m2": 2.46, "asymmetry": 0.06, "Vzz_axis": "towards a neighbouring C", "isotope": "49Ti", "quadrupole_coupling_size_MHz": 14.7, "highest_NQR_line_MHz": 3.15}, "C1": {"Vzz_1e21_V_per_m2": 0.71, "asymmetry": 0.87}, "C2": {"Vzz_1e21_V_per_m2": -0.76, "asymmetry": 0.65}}}, "ground_state": {"method": "r²SCAN", "program": "dft", "energy_above_hull_meV_per_atom": 51, "magnetic_order": "none"}, "notes_on_the_results": {"notes": ["At Hf, C1 and C2, a coarser mesh of k-points may change the gradient by up to a quarter, or by 0.04 × 10²¹ V/m² where it is small.", "Where the asymmetry is near 1, Vzz's sign and axis say little."]}, "run_times": {"this_property": ["r²SCAN single point with electric field gradients, 2 runs (9 atoms): 18 s (1,701 k-points) and 34 s (3,888 k-points) on 16 vCPUs (AMD EPYC)."]}}